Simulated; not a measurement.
{"formula": "Ba4SrPu3O12", "space_group": "Im-3m", "property": "relaxed structure and formation energy", "method": {"name": "r²SCAN", "program": "dft", "known_error": "On compounds of Pa to Cm in our tests, with or without rVV10, it missed over 50 measured formation enthalpies by 0.07 to 0.08 eV per atom and 147 volumes by 2.2% on average."}, "notes": ["A learned potential took the relaxation's first steps, and DFT finished it. No distortion of lower symmetry was looked for, except any that an order of spins or orbitals brings, so the crystal may be unstable against one.", "The values with spin–orbit coupling rest on a further run, with no atom moved and the spins started along c. All the others leave it out. With Pa to Cm we haven't tested the coupling's effect on the formation energy against measurement, and it can differ much between functionals and between programs.", "The hull is built from a list of measured and predicted phases of these elements, in the same method. Most of those were relaxed by a learned potential and then loosely by DFT, which in a few left the potential's cell as it was.", "In our tests the cohesive energies of Th to Cm missed by up to 1 eV per atom.", "The density takes Pu's mass number as 244.", "The states at the Fermi level are averaged over about 0.1 eV.", "A label such as O1 counts that element's sites, in the structure's order.", "The formation energy is relative to bcc Ba, fcc Sr (ferromagnetic in r²SCAN, unlike the real metal; the moments lower that metal by about 8 meV per Sr atom), distorted δ-Pu (not its usual form, antiferromagnetic in r²SCAN, unlike the real metal) and O₂ molecules.", "Our list of phases has no other structure of this formula, so none was compared.", "A partly filled 5f shell has several states in r²SCAN, and a calculation can end in one that is up to 0.1 eV per atom above the lowest, with another gap and another ranking of the magnetic orders.", "The moments on plutonium are the spins alone, without the orbital moment, which opposes the spin and is usually as large or larger. The real moments on plutonium, and their order, may be quite different, or they may vanish.", "Plutonium has no stable isotope, so this crystal is radioactive.", "r²SCAN can give a metal moments that are too large, or that the real one lacks, and can choose the wrong order."], "caution": "Some of these results are doubtful; see the notes after them.", "values": {"formation_energy_eV_per_atom": -3.168, "energy_above_hull_meV_per_atom": 37, "cohesive_energy_eV_per_atom": 5.86, "band_gap_eV": 0.0, "states_at_fermi_level_per_eV_per_atom": 0.75, "unenhanced_sommerfeld_coefficient_mJ_per_K2_per_mol_of_atoms": 1.77, "density_g_per_cm3": 7.55, "volume_Å3_per_atom": 17.16, "magnetic_order": "ferromagnetic", "kind_of_order_is_decided_in_this_method": false, "net_moment_μB_per_formula_unit": 10.0, "formation_energy_with_spin_orbit_eV_per_atom": -3.214, "band_gap_with_spin_orbit_eV": 0.0, "states_at_fermi_level_with_spin_orbit_per_eV_per_atom": 0.68, "dimensions_of_bonding": 3, "is_polar": false, "nearest_neighbours_Å": {"Pu–O": 2.04, "Sr–O": 2.37, "Ba–O": 3.12}, "neighbours": {"Ba": "12 O at 3.12 Å [BaO₁₂ cuboctahedron]", "Sr": "6 O at 2.37 Å [SrO₆ octahedron]", "Pu": "6 O (2 at 2.04 and 4 at 2.21 Å) [PuO₆ octahedron]", "O1": "2 Pu at 2.21 Å (180° apart) and 4 Ba at 3.12 Å", "O2": "1 Pu at 2.04 Å, 1 Sr at 2.37 Å and 4 Ba at 3.12 Å"}, "shortest_distances_of_other_pairs_Å": {"Ba–Sr": 3.82, "Ba–Pu": 3.82}, "lowest_mixture_of_other_formulas": [{"formula": "BaPuO3", "space_group": "Pnma", "share_of_atoms": 0.5, "formation_energy_eV_per_atom": -3.34, "structure_is_from": "the Materials Project"}, {"formula": "Ba2SrPuO6", "space_group": "P2_1/c", "share_of_atoms": 0.5, "formation_energy_eV_per_atom": -3.07, "structure_is_by_analogy": true}], "energy_above_that_mixture_meV_per_atom": 37}, "structure": {"cell": {"a": 8.821}, "sites": [["Ba", "8c", 0.25, 0.25, 0.25], ["Sr", "2a", 0, 0, 0], ["Pu", "6b", 0, 0.5, 0.5], ["O", "12d", 0.25, 0, 0.5], ["O", "12e", 0.2686, 0, 0]], "relaxed_in": "r²SCAN", "before_relaxation": {"source": "a calculated one from the Alexandria database", "space_group": "Im-3m", "cell": {"a": 8.872}, "sites": [["Ba", "8c", 0.25, 0.25, 0.25], ["Sr", "2a", 0, 0, 0], ["Pu", "6b", 0, 0.5, 0.5], ["O", "12d", 0.25, 0, 0.5], ["O", "12e", 0.2692, 0, 0]]}}, "notes_on_the_results": {"notes": ["Through its 12 O, Ba shares faces with 6 Ba, 2 Sr and 6 Pu, and corners with 12 Ba. Through its 6 O, Sr shares faces with 8 Ba, and corners with 6 Pu. Through its 6 O, Pu shares faces with 8 Ba, and corners with 2 Sr and 4 Pu (Pu–O–Pu 180°).", "The magnetic order is undecided, since the runs disagree on how the lowest states rank.", "Its Fermi level lies less than 0.1 eV above a gap of about 0.7 eV, with 1 electron between them for every 20 atoms, and less than 0.1 eV below a gap of about 0.4 eV, with 2 holes between them for every 20 atoms. r²SCAN puts the filled 5f levels of plutonium too high and the empty ones too low, which can close a gap, and then makes its magnetic order unreliable. Such salts are usually insulators, so the real crystal may well have a gap."]}, "run_times": {"relaxation_and_ground_state": ["The learned potential PET-OMat, first guess at the structure, which DFT may not use (20 atoms): 7 s on 4 vCPUs (AMD EPYC).", "r²SCAN single point, 11 runs (20 atoms): from 24 s (5×5×5 k-mesh, light settings) to 4.1 min (4×4×4 k-mesh, spin-polarised, light settings) on 4 vCPUs (Intel Xeon), summing to 16 min.", "r²SCAN single point, 14 runs (spin-polarised): from 20 s (40 atoms, 54 k-points, light settings) to 7.1 min (20 atoms, 4×4×4 k-mesh, light settings) on 16 vCPUs (Intel Xeon), summing to 33 min.", "r²SCAN relaxation, 7 runs (20 atoms, spin-polarised): from 95 s (108 k-points, 2 steps) to 7.4 min (256 k-points, 7 steps) on 16 vCPUs (Intel Xeon), summing to 31 min.", "r²SCAN single point with band energies, 2 runs (20 atoms, 256 k-points, spin-polarised): 7.8 min (bands at 52 k-points) and 10 min (bands at 103 k-points) on 16 vCPUs (Intel Xeon).", "r²SCAN single point with density of states (20 atoms, 4×4×4 k-mesh, 8×8×8 k-mesh for the density of states, spin-polarised): 2.0 min on 16 vCPUs (Intel Xeon).", "r²SCAN+SOC single point with density of states (20 atoms, 4×4×4 k-mesh, 8×8×8 k-mesh for the density of states): 72 min on 16 vCPUs (Intel Xeon).", "Together these used 43 vCPU-hours."]}}